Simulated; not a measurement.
{"formula": "AgCu2MgO2(SeO4)2", "space_group": "P1", "property": "effective masses", "method": {"name": "r²SCAN without spin–orbit coupling or phonons, as the bare bands' conductivity masses, averaged over each edge's carriers at 300 K", "program": "The DFT code and BoltzTraP2 26.3.1", "known_error": "We have no test on magnets or on bands as narrow as its holes', whose masses depend strongly on the functional, and whose real carriers often hop as small polarons."}, "notes": ["A carrier's mass is the harmonic mean over directions.", "The distance to the next band is the least at one k-point, among the states within 0.1 eV of the edge.", "The moments are held in their order, which a real crystal may have lost at 300 K. Another order, even of nearly the same energy, can halve or double a heavy mass.", "The remaining notes are on the crystal's structure and ground state.", "r²SCAN binds monovalent Cu in oxides too weakly against divalent Cu and the metal, by about 0.1 eV for each Cu atom in our test against measurement. So it makes Cu₂O unstable against CuO and Cu, though the real one is stable.", "r²SCAN can choose the wrong magnetic order, or give one to a crystal that really has none."], "caution": "Some of these results are doubtful; see the notes after them.", "values": {"electron_mass_mₑ": 2.9, "electron_masses_by_direction_mₑ": {"at 13° from [110]": 1.3, "at 20° from a": 4.7, "at 6° from the normal to the ab plane": 20}, "electron_density_of_states_mass_mₑ": 3.4, "effective_density_of_conduction_states_at_300_K_per_cm3": 1.6e+20, "distance_to_the_next_conduction_band_of_its_spin_eV": 0.13, "hole_mass_mₑ": 4.5, "hole_masses_by_direction_mₑ": {"at 2° from [110]": 1.8, "at 18° from [1−10]": 12, "at 18° from the normal to the ab plane": 35}, "hole_density_of_states_mass_mₑ": 7.5, "effective_density_of_valence_states_at_300_K_per_cm3": 5.1e+20, "distance_to_the_next_valence_band_of_its_spin_eV": 0.07}, "structure": {"cell": {"a": 5.758, "b": 5.945, "c": 7.307, "alpha": 101.89, "beta": 100.67, "gamma": 113.95}, "sites": [["Ag", "1a", 0, 0, 0], ["Cu", "1a", 0.0933, 0.1413, 0.5744], ["Cu", "1a", 0.5907, 0.6344, 0.5561], ["Mg", "1a", 0.0265, 0.5434, 0.3927], ["Se", "1a", 0.506, 0.9392, 0.244], ["Se", "1a", 0.6758, 0.3255, 0.8627], ["O", "1a", 0.2709, 0.4853, 0.5942], ["O", "1a", 0.3163, 0.0814, 0.271], ["O", "1a", 0.3482, 0.1734, 0.8133], ["O", "1a", 0.399, 0.7078, 0.3558], ["O", "1a", 0.4936, 0.8121, 0.0238], ["O", "1a", 0.7752, 0.5667, 0.7606], ["O", "1a", 0.7856, 0.1244, 0.7729], ["O", "1a", 0.8157, 0.1637, 0.3751], ["O", "1a", 0.823, 0.4652, 0.0982], ["O", "1a", 0.9027, 0.7832, 0.5004]], "relaxed_in": "r²SCAN", "starting_structure": "a calculated one from the Materials Project"}, "ground_state": {"method": "r²SCAN", "program": "dft", "energy_above_hull_meV_per_atom": 108, "magnetic_order": "antiferromagnetic", "kind_of_order_is_decided_in_this_method": false}, "notes_on_the_results": {"notes": ["The gap of these bands, 0.42 eV, is well under HSE06's, 1.79, but HSE06 can overstate the gaps of such compounds, so either may be the nearer.", "The real crystal may be a metal, without these band edges.", "The magnetic cell is twice as large as the crystal's primitive cell. That folds the bands, so the next band can be the same one, brought from another wavevector.", "The remaining notes are on the crystal's structure and ground state.", "The crystal's relaxation began in space group Cm with 16 atoms in the primitive cell, and didn't keep that symmetry.", "Against the structure on which the magnetic orders were first compared, the lowest one's relaxation strains the crystal by up to 4.7% and shifts atoms by up to 0.51 Å.", "Without a U, the gap in r²SCAN of a compound with moments on an open d shell can be several times too narrow."]}, "run_times": {"this_property": ["r²SCAN single point with band energies, 6 runs (32 atoms, 128 k-points, spin-polarised): from 66 s (bands at 1 k-point) to 6.3 min (bands at 320 k-points) on 16 vCPUs (AMD EPYC), summing to 22 min.", "BoltzTraP2, band interpolation and Boltzmann transport (32 atoms, 14 bands, 447 irreducible k-points): 8 s on 4 vCPUs (AMD EPYC).", "Together these used 5.9 vCPU-hours."]}}